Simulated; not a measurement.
{"material": "amorphous SiO₂/largely crystalline HfO₂ with an oxide layer of 75% W and 25% Sr", "family": "dipole layers between amorphous silica and largely crystalline hafnia", "design": {"dopant": "W", "codopant": "Sr", "share": 25}, "added_cations_1e14_per_cm2": {"Sr": 1.81, "W": 5.44}, "method": "Learned potentials made this structure. NEP89 quenched the two films, and PET-MAD relaxed them, and then, with every mass set to 25 u, melted the middle of the stack at 5000 K, held it at 3200 K for 4.5 ps, cooled it to 1400 K in 9 ps and then to 100 K, and relaxed it. r²SCAN at 500 eV (PAW, Γ point, dipole correction) then relaxed it for up to 12 steps, towards 0.12 eV/Å. Atoms tagged 0 stayed where the potentials put them, and those tagged 2 moved as one body. The undoped stacks' and crystalline oxides' values were calculated beforehand in the DFT code, with the same PAW files. A threshold shift is the vacuum step of a blank, which is the same stack with a layer of HfO₂, less this stack's.", "check_against_measurements": "This method missed its check: for six elements, differences between mean shifts were 0.32 V off, where 0.25 was allowed and predicting no change gives 0.44. That supports a large change's direction, and not its size. The other quantities are unchecked. Measured with Sr alone, in other stacks: the most negative of five caps of unknown dose (Kirsch et al., Applied Physics Letters, 2008), whose shifts were 0.25 to 0.6 V in size (Sivasubramani et al., VLSI Symposium 2007). No measured shift was compared for W.", "limits": "There is no silicon channel, gate metal or fixed charge, and the layer was put at the interface by hand. The potentials have no explicit long-range electrostatics. PET-MAD's energies favour large dipoles more than r²SCAN's do, so it probably exaggerates differences between layers. The slab's free faces can set its gap. The melt's height is fixed by an assumed volume for each oxide, which the added thickness mostly repeats.", "note": "This is one small glass. Its step scatters from glass to glass by 0.6 to 1.2 V, depending on the layer, so only the mean of many is a prediction. A state's shares are as the DFT code divides it among the atoms, and another division would give other shares.", "zero_of_the_shifts": "The blank only adds HfO₂ to HfO₂, which should shift nothing, yet its vacuum step lies 0.26 ± 0.05 V from that of the stack with no layer, for an unknown cause. So the zero of these shifts is unsure by about that much, and those from the blank were mostly more negative than the measured ones.", "threshold_shift_of_all_cells_V": {"mean": -0.501, "standard_error": 0.077, "cells": 128, "mean_from_the_stack_with_no_layer": -0.236}, "r2SCAN": {"vacuum_step_hafnia_less_silica_eV": -0.071, "slab_gap_eV": 3.099, "highest_filled_state_shares": {"O": 0.95, "Si": 0.0, "Hf": 0.05, "Sr": 0.0, "W": 0.0}, "lowest_empty_state_shares": {"O": 0.37, "Si": 0.0, "Hf": 0.03, "Sr": 0.0, "W": 0.6}, "threshold_shift_V": -1.219, "largest_force_left_eV_per_angstrom": 0.099, "dopants": {"Sr": {"effective_coordination_number": 4.61, "oxygen_bond_angstrom": 2.481, "share_of_its_oxygens_on_Si": 0.0, "share_of_its_oxygens_on_Hf": 0.3}, "W": {"effective_coordination_number": 4.26, "oxygen_bond_angstrom": 1.819, "share_of_its_oxygens_on_Si": 0.0, "share_of_its_oxygens_on_Hf": 0.43}}, "Si_O_Si_bridges": 48, "oxygens_on_one_Si": 0, "O_O_bonds": 0}, "structure_from_the_learned_potentials": {"cell_angstrom": [10.5, 10.5, 30.0], "elements": "O O O Si O Si Si Si Si O O O Si O O Si O O Si O Si O O Si O Si O Si O Si O O O O O Si O O Si O Si O O O O O O Si O O O O O O O Si O Si Si Si Si O Si O O O O O Si O O O O Hf O Hf Hf O O O O O O O O O Hf Hf O O O Hf O Hf O O O O Hf O Hf O O O Hf O Hf Hf O O O O Hf Hf Hf O Hf Hf O Hf O O O Hf Hf Hf O O O Hf O Hf O O O O O O O O Hf O O O O O Sr O W W O W O O O O Sr O O O O O W W O O O W O O O O", "tags": "1010011110010111110000110000100011111101010100100001000111101011010101002212212212222111212111222221221121112122122111121111221212211121211112221111111111111111111111111111", "positions_angstrom": [[2.931, 5.312, 9.952], [8.64, 5.703, 7.383], [2.183, 9.794, 9.03], [5.654, 4.928, 6.573], [6.681, 10.021, 8.682], [5.953, 0.938, 8.943], [0.634, 4.22, 11.703], [2.601, 6.321, 11.197], [1.645, 4.825, 9.059], [6.353, 4.644, 8.019], [8.553, 8.902, 7.264], [1.044, 2.72, 12.182], [1.719, 0.686, 8.364], [8.25, 0.978, 11.833], [7.914, 6.225, 11.725], [9.241, 10.306, 11.284], [2.876, 1.137, 11.842], [0.278, 0.24, 11.65], [2.967, 1.622, 5.794], [2.766, 3.223, 5.483], [8.082, 9.222, 8.762], [2.188, 3.916, 7.852], [7.9, 7.838, 9.6], [1.374, 1.394, 11.273], [8.873, 7.211, 5.235], [7.969, 4.474, 8.229], [9.904, 9.843, 5.223], [2.728, 4.519, 6.437], [9.636, 4.461, 12.182], [0.227, 0.651, 5.764], [0.451, 7.987, 6.605], [4.494, 1.259, 5.301], [7.242, 3.521, 11.89], [9.112, 10.132, 9.661], [8.372, 4.534, 9.774], [2.797, 8.327, 9.217], [1.398, 1.606, 9.669], [6.272, 8.139, 11.645], [8.563, 2.838, 5.842], [4.257, 9.589, 12.01], [8.208, 5.837, 5.812], [6.889, 1.921, 9.831], [2.876, 1.287, 7.389], [1.937, 7.625, 10.445], [8.455, 3.114, 7.455], [5.592, 3.574, 5.707], [10.243, 0.689, 15.167], [9.53, 8.482, 6.051], [0.432, 0.506, 7.38], [6.58, 5.996, 5.764], [1.726, 0.815, 5.102], [5.661, 10.388, 16.868], [4.114, 5.325, 6.698], [0.811, 6.047, 8.391], [7.326, 1.817, 5.426], [7.76, 7.738, 11.213], [4.594, 0.681, 9.822], [4.358, 0.599, 11.444], [4.709, 8.194, 11.344], [1.43, 6.865, 7.139], [7.014, 1.974, 11.453], [1.761, 5.754, 5.988], [8.255, 4.684, 11.381], [0.632, 4.13, 10.085], [8.563, 4.352, 5.156], [3.921, 6.892, 11.952], [5.712, 1.647, 7.54], [4.337, 8.27, 9.752], [5.797, 2.002, 5.969], [8.806, 8.823, 11.896], [2.737, 7.598, 7.769], [9.898, 2.016, 5.46], [8.108, 3.004, 23.084], [9.582, 10.003, 24.469], [9.412, 1.172, 21.096], [9.584, 3.003, 24.469], [1.745, 8.253, 23.366], [6.758, 8.254, 21.258], [0.378, 4.751, 24.836], [2.858, 6.503, 23.081], [6.693, 10.031, 19.324], [5.579, 6.505, 22.887], [8.437, 1.254, 24.897], [3.186, 4.753, 24.895], [8.106, 6.506, 23.085], [4.151, 8.295, 21.167], [5.354, 3.059, 20.644], [10.437, 6.456, 20.793], [0.377, 8.254, 24.84], [7.413, 10.23, 14.764], [5.578, 10.003, 22.888], [2.704, 8.124, 19.73], [4.923, 0.955, 14.575], [8.228, 4.483, 19.336], [0.331, 3.002, 22.881], [5.626, 1.253, 24.844], [2.86, 3.003, 23.081], [8.437, 8.255, 24.898], [4.332, 3.002, 24.471], [4.165, 4.711, 21.081], [6.995, 1.254, 23.373], [3.184, 1.254, 24.894], [2.497, 4.758, 17.36], [9.47, 8.279, 21.026], [6.996, 4.754, 23.371], [1.348, 6.563, 19.337], [5.319, 6.532, 20.772], [8.019, 8.326, 19.547], [0.329, 10.002, 22.882], [6.718, 4.881, 20.923], [0.329, 6.504, 22.882], [8.438, 4.756, 24.896], [5.302, 10.01, 20.763], [6.993, 8.254, 23.374], [1.747, 4.751, 23.366], [1.474, 1.194, 21.156], [2.454, 1.2, 19.138], [0.118, 9.986, 20.787], [9.475, 4.623, 20.969], [4.329, 10.003, 24.472], [8.797, 6.486, 19.396], [1.44, 4.778, 21.255], [9.273, 10.01, 19.173], [2.687, 4.858, 19.613], [1.746, 1.254, 23.365], [9.582, 6.504, 24.469], [7.747, 4.548, 17.284], [5.626, 4.752, 24.841], [5.6, 1.445, 12.059], [4.329, 6.502, 24.471], [5.581, 3.002, 22.887], [8.014, 1.199, 19.558], [4.184, 1.248, 20.301], [1.647, 9.849, 19.349], [3.184, 8.253, 24.893], [3.856, 6.499, 19.32], [0.377, 1.254, 24.837], [5.216, 4.926, 16.21], [7.514, 5.529, 14.738], [6.627, 1.241, 21.238], [0.141, 2.904, 20.791], [2.857, 10.003, 23.082], [8.106, 10.004, 23.085], [5.625, 8.253, 24.846], [8.198, 1.009, 17.249], [0.517, 3.453, 15.641], [1.968, 1.589, 14.853], [6.15, 7.352, 19.058], [0.736, 4.872, 16.641], [6.382, 0.938, 15.502], [10.164, 4.791, 18.012], [6.856, 4.293, 15.79], [10.049, 9.032, 16.757], [1.649, 3.014, 19.391], [7.215, 2.666, 14.912], [3.359, 3.419, 15.259], [8.678, 7.711, 15.307], [7.463, 8.41, 17.329], [4.835, 7.766, 16.468], [6.813, 2.904, 19.297], [4.235, 3.632, 18.831], [4.235, 9.329, 18.856], [9.866, 0.284, 16.84], [4.04, 3.343, 16.887], [5.688, 2.553, 16.763], [1.605, 5.458, 12.163], [1.443, 8.229, 21.306], [5.656, 8.676, 17.649], [3.195, 1.74, 17.26], [0.24, 6.259, 15.673], [9.315, 2.767, 19.229], [0.742, 1.043, 17.696]]}, "structure_after_r2SCAN": {"cell_angstrom": [10.5, 10.5, 30.0], "elements": "O O O Si O Si Si Si Si O O O Si O O Si O O Si O Si O O Si O Si O Si O Si O O O O O Si O O Si O Si O O O O O O Si O O O O O O O Si O Si Si Si Si O Si O O O O O Si O O O O Hf O Hf Hf O O O O O O O O O Hf Hf O O O Hf O Hf O O O O Hf O Hf O O O Hf O Hf Hf O O O O Hf Hf Hf O Hf Hf O Hf O O O Hf Hf Hf O O O Hf O Hf O O O O O O O O Hf O O O O O Sr O W W O W O O O O Sr O O O O O W W O O O W O O O O", "tags": "1010011110010111110000110000100011111101010100100001000111101011010101002212212212222111212111222221221121112122122111121111221212211121211112221111111111111111111111111111", "positions_angstrom": [[2.944, 5.319, 9.936], [8.64, 5.703, 7.383], [2.185, 9.792, 9.024], [5.654, 4.928, 6.573], [6.681, 10.021, 8.682], [5.956, 0.941, 8.95], [0.638, 4.214, 11.702], [2.616, 6.31, 11.198], [1.652, 4.83, 9.061], [6.353, 4.644, 8.019], [8.553, 8.902, 7.264], [0.975, 2.692, 12.154], [1.719, 0.686, 8.364], [8.256, 0.962, 11.814], [7.885, 6.222, 11.728], [9.242, 10.289, 11.277], [2.865, 1.152, 11.74], [0.279, 0.217, 11.66], [2.967, 1.622, 5.794], [2.766, 3.223, 5.483], [8.082, 9.222, 8.762], [2.188, 3.916, 7.852], [7.902, 7.825, 9.577], [1.358, 1.386, 11.247], [8.873, 7.211, 5.235], [7.969, 4.474, 8.229], [9.904, 9.843, 5.223], [2.728, 4.519, 6.437], [9.646, 4.507, 12.169], [0.227, 0.651, 5.764], [0.451, 7.987, 6.605], [4.494, 1.259, 5.301], [7.268, 3.503, 11.884], [9.124, 10.123, 9.651], [8.372, 4.544, 9.771], [2.801, 8.324, 9.218], [1.334, 1.603, 9.642], [6.275, 8.141, 11.614], [8.563, 2.838, 5.842], [4.24, 9.579, 11.966], [8.208, 5.837, 5.812], [6.896, 1.924, 9.828], [2.876, 1.287, 7.389], [1.948, 7.618, 10.446], [8.455, 3.114, 7.455], [5.592, 3.574, 5.707], [9.292, 0.518, 14.926], [9.53, 8.482, 6.051], [0.432, 0.506, 7.38], [6.58, 5.996, 5.764], [1.726, 0.815, 5.102], [4.832, 10.168, 16.615], [4.114, 5.325, 6.698], [0.811, 6.047, 8.391], [7.326, 1.817, 5.426], [7.761, 7.73, 11.188], [4.604, 0.676, 9.818], [4.349, 0.602, 11.447], [4.709, 8.189, 11.324], [1.43, 6.865, 7.139], [7.021, 1.961, 11.454], [1.761, 5.754, 5.988], [8.254, 4.683, 11.383], [0.642, 4.135, 10.082], [8.563, 4.352, 5.156], [3.939, 6.882, 11.939], [5.712, 1.647, 7.54], [4.345, 8.251, 9.727], [5.797, 2.002, 5.969], [8.802, 8.81, 11.869], [2.737, 7.598, 7.769], [9.898, 2.016, 5.46], [7.222, 2.76, 22.844], [8.696, 9.759, 24.229], [8.546, 0.923, 20.863], [8.698, 2.759, 24.229], [0.859, 8.009, 23.126], [5.885, 8.018, 21.011], [-0.508, 4.507, 24.596], [1.972, 6.259, 22.841], [5.837, 9.791, 19.085], [4.693, 6.261, 22.647], [7.551, 1.01, 24.657], [2.3, 4.509, 24.655], [7.22, 6.262, 22.845], [3.277, 8.067, 20.92], [4.501, 2.825, 20.413], [9.579, 6.228, 20.549], [-0.509, 8.01, 24.6], [6.682, 9.933, 14.598], [4.692, 9.759, 22.648], [1.842, 7.893, 19.485], [4.282, 0.762, 14.262], [7.378, 4.246, 19.121], [-0.555, 2.758, 22.641], [4.74, 1.009, 24.604], [1.974, 2.759, 22.841], [7.551, 8.011, 24.658], [3.446, 2.758, 24.231], [3.297, 4.464, 20.858], [6.109, 1.01, 23.133], [2.298, 1.01, 24.654], [1.691, 4.535, 17.138], [8.598, 8.051, 20.777], [6.11, 4.51, 23.131], [0.488, 6.328, 19.088], [4.456, 6.301, 20.532], [7.162, 8.088, 19.303], [-0.557, 9.758, 22.642], [5.85, 4.647, 20.684], [-0.557, 6.26, 22.642], [7.552, 4.512, 24.656], [4.453, 9.763, 20.535], [6.107, 8.011, 23.134], [0.861, 4.508, 23.126], [0.607, 0.958, 20.909], [1.625, 0.962, 18.912], [-0.742, 9.748, 20.545], [8.612, 4.388, 20.73], [3.443, 9.759, 24.232], [7.944, 6.251, 19.149], [0.565, 4.537, 21.006], [8.435, 9.783, 18.906], [1.838, 4.616, 19.397], [0.86, 1.01, 23.125], [8.696, 6.26, 24.229], [6.982, 4.333, 17.042], [4.74, 4.508, 24.601], [5.609, 1.431, 12.05], [3.443, 6.258, 24.231], [4.695, 2.758, 22.647], [7.152, 0.962, 19.331], [3.329, 1.005, 20.063], [0.798, 9.629, 19.111], [2.298, 8.009, 24.653], [2.991, 6.258, 19.1], [-0.509, 1.01, 24.597], [4.414, 4.688, 16.053], [6.635, 5.229, 14.487], [5.758, 0.997, 20.995], [-0.716, 2.666, 20.548], [1.971, 9.76, 22.842], [7.22, 9.76, 22.845], [4.739, 8.009, 24.606], [7.316, 0.781, 17.035], [-0.337, 3.285, 15.43], [1.059, 1.33, 14.898], [5.285, 7.118, 18.808], [-0.081, 4.672, 16.461], [5.669, 0.685, 15.29], [9.365, 4.535, 17.84], [6.051, 4.003, 15.594], [9.211, 8.816, 16.473], [0.802, 2.764, 19.145], [6.562, 2.396, 14.747], [2.52, 3.174, 15.049], [7.819, 7.422, 15.138], [6.614, 8.181, 17.104], [3.981, 7.565, 16.203], [5.965, 2.67, 19.065], [3.407, 3.402, 18.607], [3.389, 9.088, 18.599], [8.983, 0.054, 16.591], [3.239, 3.155, 16.658], [4.888, 2.334, 16.472], [1.634, 5.431, 12.158], [0.567, 7.982, 21.053], [4.799, 8.451, 17.406], [2.429, 1.52, 17.061], [-0.581, 6.082, 15.533], [8.462, 2.521, 18.994], [-0.066, 0.796, 17.352]]}, "run_times": ["melt and quench of 2 cells with the learned potential PET-MAD, 64 runs (172 atoms): 2,326 to 5,954 s each on 4 vCPUs (AMD EPYC, Intel Xeon).", "r²SCAN relaxation, 128 runs (172 atoms): 147 to 1,812 s each on 16 vCPUs (AMD EPYC, Intel Xeon).", "HSE06 single point, 4 runs (172 atoms): 486 to 867 s each on 16 vCPUs (AMD EPYC, Intel Xeon)."]}